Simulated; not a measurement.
{"formula": "Ca3MgZn8", "space_group": "R3m", "property": "orbital make-up of the electronic states", "method": {"name": "r²SCAN, with Löwdin's projections of the states", "program": "our DFT code", "known_error": "In our tests on 61 crystals, our DFT code and VASP agreed within 0.05 eV on a centre and 1 point on a share nine times in ten, but another choice of orbitals often changes a share by 10 to 60% of itself, and typically moves a centre by 0.1 eV, or by 0.3 for an early metal's d and 0.7 for a metal's p."}, "notes": ["Our DFT code projects the states on free atoms' orbitals, made orthogonal by Löwdin's method, and our own script averages over energy, so counts and shares are approximate.", "A shell's centre is the mean energy of the middle 80% of its filled states, over all its element's atoms, and its marks are the means around their 10% and 90% points. Its count includes its share of the bonds, so a formally empty shell has one too.", "In our tests against measurement (in arXiv:1505.05245 and arXiv:2007.11150), r²SCAN put the d states of Zn and Cd 1.6 to 3.2 eV too high.", "Energies are from the Fermi level, and states are counted down to −17 eV. A shell may have gaps between its marks, so its centre is a mean and needn't be a level. Weight in a distant band can pull a mark far out, and the centre too.", "Densities of states are of both spins, and are converged to about 5%, except beside narrow peaks and in dips. Those at the Fermi level are averaged over about 0.1 eV, so beside a steep edge they take in its tail.", "The empty d shell of Ca is projected on for the shares, and not for the counts.", "The d shell of Ca is wide enough to take in part of the neighbours' states, so its weight at the Fermi level can be too high."], "caution": "Some of these results are doubtful; see the notes after them.", "values": {"filled_shells": {"Zn 3d": {"electrons_per_atom": 10.0, "centre_eV": -7.45, "lower_mark_eV": -7.9, "upper_mark_eV": -7.1}}, "states_at_the_fermi_level_per_eV_per_atom": 0.4, "mean_states_per_eV_per_atom_in_ranges_from_the_fermi_level": {"−1.5 to 0 eV": 0.4, "−0.3 to 0 eV": 0.42, "0 to 0.3 eV": 0.37, "0 to 1.5 eV": 0.39}, "shares_at_the_fermi_level_percent": {"Ca 3d": 39, "Zn 3d": 1, "the rest": 60}, "states_at_the_fermi_level_per_eV_per_atom_of_its_element": {"Ca 3d": 0.62, "Zn 3d": 0.008}}, "structure": {"cell": {"a": 5.421, "c": 26.524}, "sites": [["Ca", "3a", 0, 0, 0], ["Ca", "3a", 0, 0, 0.1253], ["Ca", "3a", 0, 0, 0.5031], ["Mg", "3a", 0, 0, 0.6282], ["Zn", "3a", 0, 0, 0.3135], ["Zn", "3a", 0, 0, 0.8144], ["Zn", "9b", 0.166, 0.834, 0.8977], ["Zn", "9b", 0.1672, 0.8328, 0.3958]], "relaxed_in": "r²SCAN", "starting_structure": "a calculated one from the Alexandria database"}, "ground_state": {"method": "r²SCAN", "program": "our DFT code", "energy_above_hull_meV_per_atom": 40, "magnetic_order": "none"}, "notes_on_the_results": {"notes": ["Within 1.5 eV of the Fermi level the density of states, per eV and atom and averaged over about 0.1 eV, is highest (0.47) at the upper end of that range. Within 1.5 eV of the Fermi level it is lowest (0.26) at the lower end of that range.", "The rest of the states lies in shells that aren't named, such as most elements' outer s, or in no orbital, as between the atoms. At the Fermi level it is so large that the named shells are a poor description. Most metals' empty p shells aren't projected on, so their neighbours' counts and shares take in part of that weight."]}, "run_times": {"this_property": ["Our DFT code, r²SCAN single point with density of states, 2 runs (12 atoms, 8×8×8 k-mesh, 14×14×14 k-mesh for the density of states): 48 to 59 s each on 16 vCPUs (AMD EPYC).", "Of these, the runs added for the analysis of the shells (methods run: r²SCAN) used 16 vCPU-minutes.", "Of these, the runs added for the analysis of the Fermi level (methods run: r²SCAN) used 13 vCPU-minutes.", "A calculation may also rest on runs that weren't added for it."]}}